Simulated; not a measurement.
{"series": "A free film of a compound in the phase non-polar orthorhombic (Pbcn) with (101) faces, 5 layers of cations thick, at its crystal's own lattice, bare", "what_changes": "the compound", "about": "These values are gathered from the members' own records, and the series may have further members that aren't given here. A pair of members is compared in the methods that have both. The methods disagree on it if two put it in opposite orders, each by more than any stated margin, and it's otherwise too close to tell if one is within that margin. Signs are counted likewise. A percentage is null where the mean size is within the margin. Agreement between methods doesn't show that they're right.", "quantities": [{"quantity": "the mean surface energy of its two faces, in J/m²", "methods_and_checks": ["Single points, in VASP unless another code is named, on r²SCAN+rVV10 structures that the learned potential PET-MAD searched, at 0 K with static nuclei. One-shot HSE06 is HSE06's energy and levels on r²SCAN+rVV10's orbitals, without self-consistency. r²SCAN+rVV10's bare surface energies, as means over Wulff shapes, against 17 measured on oxides, nearly all by calorimetry on powders: 28% off on average (our mark is 25%), and 7 are too large in size; the changes between them are 79% off (mark 50%), and 37 of 49 go the right way. This missed our marks. The measurements disagree too: monoclinic ZrO2 has 3.45 J/m² by its heat of solution (Radha et al., 2009), and 1.93 by that of adsorbing water (Drazin and Castro, 2015). r²SCAN+rVV10's shifts of the outer atoms, against 18 from diffraction on TiO2, Al2O3, MgO and ZnO: 64% off on average (our mark is 40%), and 12 are too large in size; 16 of 18 have the right sign. This missed our marks. A search with twice the effort, from another seed, found a lower form, by over 0.02 J/m², in 0 of 40 bare films that keep their phase. The largest gain was 0.00 J/m², or 0% of their mean surface energy. The records give the forms so found, but a film with no such start may have missed as much."], "members": [{"member": "HfO2", "r²SCAN+rVV10": 2.004, "r²SCAN": 1.791, "PBEsol": 1.649, "LDA": 1.862, "one-shot HSE06": 1.678, "HSE06": 1.673}, {"member": "ZrO2", "note": "A film that we count as having left this phase is 0.09 J/m² lower in r²SCAN+rVV10. ZrO2's free Pbcn crystal isn't quite a minimum in r²SCAN+rVV10. ", "r²SCAN+rVV10": 1.774, "r²SCAN": 1.578, "PBEsol": 1.459, "LDA": 1.657, "one-shot HSE06": 1.519, "HSE06": 1.513}, {"member": "Hf0.5Zr0.5O2", "note": "A film that we count as having left this phase is 0.02 J/m² lower in r²SCAN+rVV10.", "r²SCAN+rVV10": 1.86, "r²SCAN": 1.66, "PBEsol": 1.54, "LDA": 1.751, "one-shot HSE06": 1.59, "HSE06": 1.586}], "agreement": {"margin": 0.02, "all methods": {"on_each_member's_sign": {"agree": 3, "disagree": 0}, "on_each_pair's_order": {"agree": 3, "disagree": 0}}, "r²SCAN against r²SCAN+rVV10": {"on_each_member's_sign": {"agree": 3, "disagree": 0}, "on_each_pair's_order": {"agree": 3, "disagree": 0}, "mean_difference": -0.203, "mean_absolute_difference_as_percent_of_the_mean_size": 10.8, "mean_absolute_difference_in_changes_between_members_as_percent_of_their_mean_size": 7.4}, "PBEsol against r²SCAN+rVV10": {"on_each_member's_sign": {"agree": 3, "disagree": 0}, "on_each_pair's_order": {"agree": 3, "disagree": 0}, "mean_difference": -0.33, "mean_absolute_difference_as_percent_of_the_mean_size": 17.6, "mean_absolute_difference_in_changes_between_members_as_percent_of_their_mean_size": 17.4}, "LDA against r²SCAN+rVV10": {"on_each_member's_sign": {"agree": 3, "disagree": 0}, "on_each_pair's_order": {"agree": 3, "disagree": 0}, "mean_difference": -0.123, "mean_absolute_difference_as_percent_of_the_mean_size": 6.5, "mean_absolute_difference_in_changes_between_members_as_percent_of_their_mean_size": 14.3}, "one-shot HSE06 against r²SCAN+rVV10": {"on_each_member's_sign": {"agree": 3, "disagree": 0}, "on_each_pair's_order": {"agree": 3, "disagree": 0}, "mean_difference": -0.284, "mean_absolute_difference_as_percent_of_the_mean_size": 15.1, "mean_absolute_difference_in_changes_between_members_as_percent_of_their_mean_size": 30.9}, "HSE06 against r²SCAN+rVV10": {"on_each_member's_sign": {"agree": 3, "disagree": 0}, "on_each_pair's_order": {"agree": 3, "disagree": 0}, "mean_difference": -0.289, "mean_absolute_difference_as_percent_of_the_mean_size": 15.4, "mean_absolute_difference_in_changes_between_members_as_percent_of_their_mean_size": 30.4}}}, {"quantity": "the film's energy over the compound's usual crystal, in meV per cation", "methods_and_checks": ["Single points, in VASP unless another code is named, on r²SCAN+rVV10 structures that the learned potential PET-MAD searched, at 0 K with static nuclei. One-shot HSE06 is HSE06's energy and levels on r²SCAN+rVV10's orbitals, without self-consistency. r²SCAN+rVV10's bare surface energies, as means over Wulff shapes, against 17 measured on oxides, nearly all by calorimetry on powders: 28% off on average (our mark is 25%), and 7 are too large in size; the changes between them are 79% off (mark 50%), and 37 of 49 go the right way. This missed our marks. The measurements disagree too: monoclinic ZrO2 has 3.45 J/m² by its heat of solution (Radha et al., 2009), and 1.93 by that of adsorbing water (Drazin and Castro, 2015). r²SCAN+rVV10's shifts of the outer atoms, against 18 from diffraction on TiO2, Al2O3, MgO and ZnO: 64% off on average (our mark is 40%), and 12 are too large in size; 16 of 18 have the right sign. This missed our marks. A search with twice the effort, from another seed, found a lower form, by over 0.02 J/m², in 0 of 40 bare films that keep their phase. The largest gain was 0.00 J/m², or 0% of their mean surface energy. The records give the forms so found, but a film with no such start may have missed as much."], "members": [{"member": "HfO2", "r²SCAN+rVV10": 1140.9, "r²SCAN": 1005.1, "PBEsol": 973.0, "LDA": 1133.3, "one-shot HSE06": 919.9, "HSE06": 917.6}, {"member": "ZrO2", "note": "A film that we count as having left this phase is 0.09 J/m² lower in r²SCAN+rVV10. ZrO2's free Pbcn crystal isn't quite a minimum in r²SCAN+rVV10. ", "r²SCAN+rVV10": 1040.5, "r²SCAN": 924.5, "PBEsol": 897.9, "LDA": 1037.1, "one-shot HSE06": 877.3, "HSE06": 878.1}, {"member": "Hf0.5Zr0.5O2", "note": "A film that we count as having left this phase is 0.02 J/m² lower in r²SCAN+rVV10.", "r²SCAN+rVV10": 1082.1, "r²SCAN": 955.1, "PBEsol": 932.8, "LDA": 1088.8, "one-shot HSE06": 894.4, "HSE06": 893.9}], "agreement": {"margin": 3.0, "all methods": {"on_each_member's_sign": {"agree": 3, "disagree": 0}, "on_each_pair's_order": {"agree": 3, "disagree": 0}}, "r²SCAN against r²SCAN+rVV10": {"on_each_member's_sign": {"agree": 3, "disagree": 0}, "on_each_pair's_order": {"agree": 3, "disagree": 0}, "mean_difference": -126.0, "mean_absolute_difference_as_percent_of_the_mean_size": 11.6, "mean_absolute_difference_in_changes_between_members_as_percent_of_their_mean_size": 19.7}, "PBEsol against r²SCAN+rVV10": {"on_each_member's_sign": {"agree": 3, "disagree": 0}, "on_each_pair's_order": {"agree": 3, "disagree": 0}, "mean_difference": -153.0, "mean_absolute_difference_as_percent_of_the_mean_size": 14.1, "mean_absolute_difference_in_changes_between_members_as_percent_of_their_mean_size": 25.2}, "LDA against r²SCAN+rVV10": {"on_each_member's_sign": {"agree": 3, "disagree": 0}, "on_each_pair's_order": {"agree": 3, "disagree": 0}, "mean_difference": -1.43, "mean_absolute_difference_as_percent_of_the_mean_size": 0.5, "mean_absolute_difference_in_changes_between_members_as_percent_of_their_mean_size": 14.2}, "one-shot HSE06 against r²SCAN+rVV10": {"on_each_member's_sign": {"agree": 3, "disagree": 0}, "on_each_pair's_order": {"agree": 3, "disagree": 0}, "mean_difference": -191.0, "mean_absolute_difference_as_percent_of_the_mean_size": 17.5, "mean_absolute_difference_in_changes_between_members_as_percent_of_their_mean_size": 57.6}, "HSE06 against r²SCAN+rVV10": {"on_each_member's_sign": {"agree": 3, "disagree": 0}, "on_each_pair's_order": {"agree": 3, "disagree": 0}, "mean_difference": -191.0, "mean_absolute_difference_as_percent_of_the_mean_size": 17.6, "mean_absolute_difference_in_changes_between_members_as_percent_of_their_mean_size": 60.7}}}, {"quantity": "the film's gap, in eV", "methods_and_checks": ["Single points, in VASP unless another code is named, on r²SCAN+rVV10 structures that the learned potential PET-MAD searched, at 0 K with static nuclei. One-shot HSE06 is HSE06's energy and levels on r²SCAN+rVV10's orbitals, without self-consistency. The crystals' ionisation energies in HSE06, one-shot or self-consistent, against 9 from photoemission on oxides and GaN: 7% off on average (our mark is 10%), and 3 are too large in size; the changes between them are 71% off (mark 50%), and 24 of 27 go the right way. This missed our marks. A search with twice the effort, from another seed, found a lower form, by over 0.02 J/m², in 0 of 40 bare films that keep their phase. The largest gain was 0.00 J/m², or 0% of their mean surface energy. The records give the forms so found, but a film with no such start may have missed as much. One-shot gaps are wider than self-consistent ones by 10% in TiO2, 32% in CeO2, and within 5% of them in our other compounds that had both."], "members": [{"member": "HfO2", "r²SCAN+rVV10": 4.22, "one-shot HSE06": 5.29, "HSE06": 5.14}, {"member": "ZrO2", "note": "A film that we count as having left this phase is 0.09 J/m² lower in r²SCAN+rVV10. ZrO2's free Pbcn crystal isn't quite a minimum in r²SCAN+rVV10. ", "r²SCAN+rVV10": 3.65, "one-shot HSE06": 4.78, "HSE06": 4.62}, {"member": "Hf0.5Zr0.5O2", "note": "A film that we count as having left this phase is 0.02 J/m² lower in r²SCAN+rVV10.", "r²SCAN+rVV10": 4.26, "one-shot HSE06": 5.41, "HSE06": 5.27}], "agreement": {"margin": 0.05, "all methods": {"on_each_member's_sign": {"agree": 3, "disagree": 0}, "on_each_pair's_order": {"agree": 2, "disagree": 0, "too_close_to_tell": 1}}, "one-shot HSE06 against r²SCAN+rVV10": {"on_each_member's_sign": {"agree": 3, "disagree": 0}, "on_each_pair's_order": {"agree": 2, "disagree": 0, "too_close_to_tell": 1}, "mean_difference": 1.12, "mean_absolute_difference_as_percent_of_the_mean_size": 27.6, "mean_absolute_difference_in_changes_between_members_as_percent_of_their_mean_size": 13.1}, "HSE06 against r²SCAN+rVV10": {"on_each_member's_sign": {"agree": 3, "disagree": 0}, "on_each_pair's_order": {"agree": 2, "disagree": 0, "too_close_to_tell": 1}, "mean_difference": 0.967, "mean_absolute_difference_as_percent_of_the_mean_size": 23.9, "mean_absolute_difference_in_changes_between_members_as_percent_of_their_mean_size": 14.8}}}, {"quantity": "the crystal's ionisation energy through the film's faces, as their mean, in eV", "methods_and_checks": ["Single points, in VASP unless another code is named, on r²SCAN+rVV10 structures that the learned potential PET-MAD searched, at 0 K with static nuclei. One-shot HSE06 is HSE06's energy and levels on r²SCAN+rVV10's orbitals, without self-consistency. The crystals' ionisation energies in HSE06, one-shot or self-consistent, against 9 from photoemission on oxides and GaN: 7% off on average (our mark is 10%), and 3 are too large in size; the changes between them are 71% off (mark 50%), and 24 of 27 go the right way. This missed our marks. A search with twice the effort, from another seed, found a lower form, by over 0.02 J/m², in 0 of 40 bare films that keep their phase. The largest gain was 0.00 J/m², or 0% of their mean surface energy. The records give the forms so found, but a film with no such start may have missed as much. One-shot gaps are wider than self-consistent ones by 10% in TiO2, 32% in CeO2, and within 5% of them in our other compounds that had both."], "members": [{"member": "HfO2", "r²SCAN+rVV10": 6.74, "one-shot HSE06": 7.48, "HSE06": 7.42}, {"member": "ZrO2", "note": "A film that we count as having left this phase is 0.09 J/m² lower in r²SCAN+rVV10. ZrO2's free Pbcn crystal isn't quite a minimum in r²SCAN+rVV10. ", "r²SCAN+rVV10": 6.37, "one-shot HSE06": 7.11, "HSE06": 7.06}, {"member": "Hf0.5Zr0.5O2", "note": "A film that we count as having left this phase is 0.02 J/m² lower in r²SCAN+rVV10.", "r²SCAN+rVV10": 6.73, "one-shot HSE06": 7.48, "HSE06": 7.43}], "agreement": {"margin": 0.05, "all methods": {"on_each_member's_sign": {"agree": 3, "disagree": 0}, "on_each_pair's_order": {"agree": 2, "disagree": 0, "too_close_to_tell": 1}}, "one-shot HSE06 against r²SCAN+rVV10": {"on_each_member's_sign": {"agree": 3, "disagree": 0}, "on_each_pair's_order": {"agree": 2, "disagree": 0, "too_close_to_tell": 1}, "mean_difference": 0.743, "mean_absolute_difference_as_percent_of_the_mean_size": 11.2, "mean_absolute_difference_in_changes_between_members_as_percent_of_their_mean_size": 2.7}, "HSE06 against r²SCAN+rVV10": {"on_each_member's_sign": {"agree": 3, "disagree": 0}, "on_each_pair's_order": {"agree": 2, "disagree": 0, "too_close_to_tell": 1}, "mean_difference": 0.69, "mean_absolute_difference_as_percent_of_the_mean_size": 10.4, "mean_absolute_difference_in_changes_between_members_as_percent_of_their_mean_size": 5.4}}}, {"quantity": "the mean surface stress, in N/m", "methods_and_checks": ["Single points, in VASP unless another code is named, on r²SCAN+rVV10 structures that the learned potential PET-MAD searched, at 0 K with static nuclei. One-shot HSE06 is HSE06's energy and levels on r²SCAN+rVV10's orbitals, without self-consistency. It hasn't been checked against measurements. A search with twice the effort, from another seed, found a lower form, by over 0.02 J/m², in 0 of 40 bare films that keep their phase. The largest gain was 0.00 J/m², or 0% of their mean surface energy. The records give the forms so found, but a film with no such start may have missed as much."], "members": [{"member": "HfO2", "r²SCAN+rVV10": 3.63}, {"member": "ZrO2", "note": "A film that we count as having left this phase is 0.09 J/m² lower in r²SCAN+rVV10. ZrO2's free Pbcn crystal isn't quite a minimum in r²SCAN+rVV10. ", "r²SCAN+rVV10": 3.53}, {"member": "Hf0.5Zr0.5O2", "note": "A film that we count as having left this phase is 0.02 J/m² lower in r²SCAN+rVV10.", "r²SCAN+rVV10": 4.17}]}]}